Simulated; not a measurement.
{"formula": "CdSb", "space_group": "Pbca", "property": "the elastic constants, and the bulk, shear and Young's moduli", "method": {"name": "small strains, starting from the crystal as relaxed in r²SCAN", "program": "our DFT code", "run_in": "r²SCAN", "as_run": ["Our DFT code strained the relaxed crystal, in r²SCAN."], "in_general": "The cell is strained slightly along each independent direction, its atoms are relaxed, and the elastic constants are read from the stresses, in the ground state's own method and magnetic order. The moduli are Hill's means for a dense polycrystal at 0 K. They say how a perfect crystal gives at first, and nothing of when it yields or breaks. Our DFT code, VASP or ABINIT gives the forces and stresses, and our own scripts fit the constants to them. Outside our DFT code they also relax the atoms, and they correct VASP's stress for its cutoff."}, "notes": ["Our DFT code strained the relaxed crystal, in r²SCAN."], "structure": {"cell": {"a": 6.544, "b": 8.325, "c": 8.637}, "sites": [["Cd", "8c", 0.0454, 0.1202, 0.1332], ["Sb", "8c", 0.1389, 0.5737, 0.8971]], "relaxed_in": "r²SCAN", "starting_structure": "a measured one from the Crystallography Open Database"}, "values": {"bulk_modulus_in_GPa": 46, "shear_modulus_in_GPa": 22, "Young's_modulus_in_GPa": 56}, "notes_on_the_results": {"notes": ["Elastic constants in GPa (atoms relaxed under strains of about 1%, x along a and y in the plane of a and b): C₁₁ = 68.9, C₁₂ = 34.6, C₁₃ = 29.9, C₂₂ = 82.5, C₂₃ = 31.0, C₃₃ = 74.8, C₄₄ = 15.0, C₅₅ = 28.9, C₆₆ = 23.4.", "A polycrystal, by Hill's mean: bulk modulus 46.2 GPa, shear modulus 21.6 GPa, Young's modulus 56.2 GPa, Poisson's ratio 0.30."]}, "run_times": {"this_calculation": ["Our DFT code, r²SCAN relaxation in a fixed cell for the elastic constants, 6 runs (16 atoms, 704 k-points): from 2.9 min (4 steps) to 10 min (5 steps) on 16 vCPUs, summing to 35 min."]}}